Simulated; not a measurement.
{"formula": "Ni2AlO4", "space_group": "Imma", "property": "magnetocrystalline anisotropy and orbital moments", "method": {"name": "r²SCAN with spin–orbit coupling, by second variation with a local stand-in for r²SCAN's exchange–correlation kernel in the spins' response", "program": "dft", "known_error": "On 20 ferromagnetic metals in our tests, given their measured structures and orders, it had the measured easy direction for 15 and the anisotropy constant within a factor of two for 10, but another order can reverse its sign."}, "notes": ["These values belong to the calculated collinear order, which may well not be the real one, and another order would have others.", "The finest k-mesh has 2,744 points, with 83 empty bands and a smearing of 0.1 eV.", "The remaining notes are on the crystal's structure and ground state.", "r²SCAN+U can choose the wrong magnetic order, or give one to a crystal that really has none."], "caution": "The crystal's structure or ground state is in some doubt; see the notes after the results.", "structure": {"cell": {"a": 6.086, "b": 5.737, "c": 7.641}, "sites": [["Ni", "4c", 0.25, 0.25, 0.25], ["Ni", "4e", 0, 0.25, 0.6018], ["Al", "4a", 0, 0, 0], ["O", "8h", 0, 0.022, 0.247], ["O", "8i", 0.2059, 0.25, 0.002]], "relaxed_in": "r²SCAN+U (U = 2.4 eV on Ni)", "starting_structure": "a calculated one from the Materials Project"}, "values": {"anisotropy_constant_MJ_per_m3": null}, "ground_state": {"method": "r²SCAN+U", "program": "dft", "energy_above_hull_meV_per_atom": 55, "magnetic_order": "ferrimagnetic"}, "notes_on_the_results": {"notes": ["None of the figures below is given as a value, since it is an oxide or a halide that comes out as a metal, which is often false and then spoils the anisotropy.", "Spin–orbit coupling is added to the collinear state by second variation. In r²SCAN the spin moments within atomic spheres are Ni1 −0.99, Ni2 1.62, O1 0.06, O2 0.07 μB. This calculation leaves out the U, so its moments and gap differ from the ground state's. The net spin moment gives μ₀M = 0.17 T.", "The easiest direction comes out as a. Spins along b cost 0.099 meV per magnetic atom more, and along c, the hardest, 0.106. The barrier between the first two is K = 0.48 MJ/m³.", "Orbital moments within atomic spheres, in second variation, with the spins along a and then along b, and positive where parallel to the atom's spin: Ni1 0.032 and 0.043; Ni2 0.095 and 0.082 μB.", "In the calculated order, spins are parallel out to 3.04 Å, and opposed in all of the Ni1–Ni2 pairs at 3.09 Å and in none of the Ni2–Ni2 pairs at 3.26 Å. An element's sites are numbered as they come in the structure. The real crystal's pattern can be another.", "The remaining notes are on the crystal's structure and ground state.", "The crystal comes out as a metal with its U, which suits insulators: a U favours moments, and an order of charges or orbitals that would open a gap can be missed."]}, "run_times": {"this_property": ["r²SCAN single point with force-theorem magnetic anisotropy, 2 runs (14 atoms, 7×7×7 k-mesh, spin-polarised): 43 s and 2.0 min (14×14×14 k-mesh for the non-self-consistent bands) on 16 vCPUs (AMD EPYC).", "pymatgen, Ewald sums of magnetic dipoles: 1 s on 4 vCPUs (Intel Xeon).", "Together these used 43 vCPU-minutes."]}}